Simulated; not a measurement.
{"formula": "In2S3", "space_group": "Fddd", "property": "large polarons", "method": {"name": "r²SCAN, by Fröhlich's model and Feynman's solution of it, from the band masses, the Born charges and the vibrations at Γ", "program": "dft", "known_error": "In our tests on six simple semiconductors and halides, the electrons' coupling lay within 20% of the value that follows from measurements in five (listed by Devreese, arXiv:cond-mat/0004497) and was half of it in CuCl (whose measured phonon we took from memory), and holes, edges of d or f bands and compounds of Pb, Bi or Po weren't tested."}, "notes": ["Spin–orbit coupling is left out. Where an edge is made of the levels of In, other than s levels, it can change that carrier's mass severalfold, and the other values change with the mass.", "Masses are in electron masses, at the polar phonons' energy from each band edge, and α is the Fröhlich coupling. The model leaves out short-range forces, which can trap a carrier whatever its α.", "Here k is in the reciprocal vectors of the cell that is given.", "The remaining notes are on the crystal's structure and ground state.", "The gap in r²SCAN is typically 20 to 30% too narrow, by our tests."], "caution": "Some of these results are doubtful; see the notes after them.", "structure": {"origin_choice": 2, "cell": {"a": 7.536, "b": 10.772, "c": 22.737}, "sites": [["In", "16g", 0.125, 0.125, 0.0464], ["In", "16g", 0.125, 0.125, 0.3747], ["S", "16e", 0.3744, 0.125, 0.125], ["S", "32h", 0.1191, 0.3634, 0.2052]], "relaxed_in": "r²SCAN", "starting_structure": "a calculated one from the Open Quantum Materials Database"}, "values": {"electron_frohlich_coupling": 1.72, "electron_polaron_binding_meV": 55, "electron_polaron_mass_m_e": 0.95, "hole_frohlich_coupling": null, "hole_polaron_binding_meV": null, "hole_polaron_mass_m_e": null, "mean_longitudinal_polar_phonon_meV": 31}, "ground_state": {"method": "r²SCAN", "program": "dft", "energy_above_hull_meV_per_atom": 34, "magnetic_order": "none"}, "notes_on_the_results": {"notes": ["ε∞ is 7.17 and ε₀ is 24.6, and 1/ε∞ − 1/ε₀, as a mean over directions, is 0.0987. The longitudinal polar modes that screen most lie between 23 and 38 meV.", "Electrons, at the zone-boundary point k = (0, 1, 0): the conductivity mass is 0.65, and α uses ⟨√m⟩² = 0.68, over 2 bands. Summed over the polar modes, α is 1.72, and with a mean phonon of 31 meV the length √(ħ/2mω) is 13.4 Å. The polaron is bound by 54.7 meV, and its mass is 0.95. With the band's anisotropy, the coupling is taken to add to the polaron's mass as α = 1.97 would in a round band. The bands' mixing, which is left out, would make the polaron heavier. By direction and band, the masses run from about 0.25 to 5.8 or more, so one mass stands for them only roughly.", "Holes, at Γ: the conductivity mass is 0.96, and α uses ⟨√m⟩² = 1.3. Summed over the polar modes, α is 2.39, and with a mean phonon of 31 meV the length √(ħ/2mω) is 9.7 Å. The polaron is bound by 76.5 meV, and its mass is 2.0. With the band's anisotropy, the coupling is taken to add to the polaron's mass as α = 3.36 would in a round band. By direction and band, the masses run from about 0.39 to 3.3 or more, so one mass stands for them only roughly. None of these numbers for the holes counts as a value, since in r²SCAN another valley at a point near k = (0.32, 0.68, 1), or a flat stretch of the band, lies within 0.05 eV of their edge, and the model leaves that out.", "With so narrow a calculated gap, ε∞ and a light band's mass can be far off, and the polarons' values with them.", "The remaining notes are on the crystal's structure and ground state.", "The crystal lies 34 meV per atom above another structure of this formula, a measured one (COD 4000813) in space group I4_1/amd."]}, "run_times": {"this_property": ["r²SCAN DFPT Γ-point phonons, permittivity and Born charges with their ground state (20 atoms, 48 k-points, further k-points of its own for the field's response): 2.8 min on 16 vCPUs (Intel Xeon).", "r²SCAN single point with band energies, 5 runs (20 atoms, 25 k-points): from 4 s (bands at 21 k-points) to 9 s (bands at 56 k-points) on 16 vCPUs (AMD EPYC), summing to 33 s.", "Together these used 54 vCPU-minutes."]}}